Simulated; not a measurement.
{"formula": "RbLiScF5", "space_group": "C2/c", "property": "relaxed structure and formation energy", "method": {"name": "r²SCAN", "program": "dft", "known_error": "On oxides and halides in our tests, it missed measured formation enthalpies by 0.07 eV per atom and volumes by 1% on average. Its competing phases and elements may have used any of our builds. Put on one zero, their energies agreed within 0.13 meV per atom in nine of ten, but about one magnetic run in fifty ended in another state."}, "notes": ["A learned potential took the relaxation's first steps, and DFT finished it. No distortion of lower symmetry was looked for, except any that an order of spins or orbitals brings, so the crystal may be unstable against one.", "The hull is built from a list of measured and predicted phases of these elements, in the same method. Most of those were relaxed by a learned potential and then loosely by DFT, which in a few left the potential's cell as it was.", "In our tests the cohesive energies of 22 transition metals missed by 0.4 eV per atom on average, and a compound carries its elements' errors in proportion.", "A label such as F1 counts that element's sites, in the structure's order.", "The formation energy is relative to bcc Rb, bcc Li, hcp Sc (ferromagnetic in r²SCAN, unlike the real metal; the moments lower that metal by about 40 meV per Sc atom) and F₂ molecules.", "Our list of phases has no other structure of this formula, so none was compared.", "The gap of a halide in r²SCAN is typically 25 to 35% too narrow, by our tests."], "values": {"formation_energy_eV_per_atom": -3.693, "energy_above_hull_meV_per_atom": 28, "cohesive_energy_eV_per_atom": 5.04, "band_gap_eV": 7.29, "gap_is_direct": true, "least_direct_gap_eV": 7.29, "density_g_per_cm3": 3.06, "volume_Å3_per_atom": 15.78, "magnetic_order": "none", "dimensions_of_bonding": 3, "is_polar": false, "nearest_neighbours_Å": {"Li–F": 1.91, "Sc–F": 2.02, "Rb–F": 2.72}, "neighbours": {"Rb": "7 F at 2.72 to 2.92 Å", "Li": "4 F (2 at 1.91 and 2 at 1.93 Å) [LiF₄ tetrahedron, angles 104 to 112°]", "Sc": "6 F (4 at 2.02 and 2 at 2.03 Å) [ScF₆ octahedron, angles 87 to 93°]", "F1": "2 Sc at 2.03 Å (149° apart) and 1 Rb at 2.72 Å", "F2": "1 Li at 1.91 Å, 1 Sc at 2.02 Å and 2 Rb at 2.77 and 2.92 Å", "F3": "1 Li at 1.93 Å, 1 Sc at 2.02 Å and 1 Rb at 2.73 Å"}, "shortest_distances_of_other_pairs_Å": {"Rb–Li": 3.46, "Li–Sc": 3.59, "Rb–Sc": 3.72, "Sc–Sc": 3.91}, "lowest_mixture_of_other_formulas": [{"formula": "RbSc2F7", "space_group": "Cmmm", "share_of_atoms": 0.417, "formation_energy_eV_per_atom": -4.064, "structure_is_by_analogy": true}, {"formula": "Rb2LiScF6", "space_group": "Fm-3m", "share_of_atoms": 0.417, "formation_energy_eV_per_atom": -3.599, "structure_is_from": "the Materials Project"}, {"formula": "LiF", "space_group": "Fm-3m", "share_of_atoms": 0.167, "formation_energy_eV_per_atom": -3.171, "structure_is_from": "the Materials Project"}], "energy_above_that_mixture_meV_per_atom": 28}, "structure": {"cell": {"a": 7.265, "b": 9.738, "c": 7.812, "beta": 113.94}, "sites": [["Rb", "4e", 0, 0.3359, 0.25], ["Li", "4e", 0, 0.6908, 0.25], ["Sc", "4a", 0, 0, 0], ["F", "4e", 0, 0.0562, 0.25], ["F", "8f", 0.0855, 0.1911, 0.6007], ["F", "8f", 0.2135, 0.431, 0.9026]], "relaxed_in": "r²SCAN", "before_relaxation": {"source": "a calculated one from the Alexandria database", "space_group": "C2/c", "cell": {"a": 7.337, "b": 9.895, "c": 7.924, "beta": 113.78}, "sites": [["Rb", "4e", 0, 0.3348, 0.25], ["Li", "4e", 0, 0.6887, 0.25], ["Sc", "4a", 0, 0, 0], ["F", "4e", 0, 0.0549, 0.25], ["F", "8f", 0.0831, 0.1908, 0.5984], ["F", "8f", 0.2133, 0.4337, 0.9032]]}}, "notes_on_the_results": {"notes": ["Through its 4 F, Li shares corners with 4 Sc. Through its 6 F, Sc shares corners with 4 Li and 2 Sc (Sc–F–Sc 149°). That count leaves out Rb.", "No moments survive from a start with parallel spins.", "The band gap is direct, at Γ. The conduction bands are as low at the zone-boundary point k = (0.5, 0.5, 0), to within 0.01 eV. Here k is in the reciprocal axes of the conventional cell."]}, "run_times": {"relaxation_and_ground_state": ["The learned potential PET-MAD, first guess at the structure, which DFT may not use (16 atoms): 12 s on 4 vCPUs (AMD EPYC).", "r²SCAN single point (16 atoms, 45 k-points, spin-polarised): 12 s on 4 vCPUs (Intel Xeon).", "r²SCAN single point (16 atoms, 180 k-points): 14 s on 16 vCPUs (Intel Xeon).", "r²SCAN relaxation (16 atoms, 45 k-points, 4 steps): 4 s on 16 vCPUs (AMD EPYC).", "r²SCAN single point with band energies, 2 runs (16 atoms, 45 k-points): 11 s (bands at 106 k-points) and 11 s (bands at 60 k-points) on 16 vCPUs (Intel Xeon).", "Together these used 12 vCPU-minutes."]}}